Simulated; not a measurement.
{"formula": "HfZr2Ni3PdAs4", "space_group": "Pm", "property": "band gap", "method": {"name": "HSE06, without phonons or spin–orbit coupling, but for the values that name the coupling", "program": "dft", "known_error": "In our tests HSE06 closed several narrow gaps, of up to 0.3 eV, and an optical one of 0.75 eV. A zero can also be false where the real crystal has a lower symmetry."}, "structure": {"cell": {"a": 6.477, "b": 3.847, "c": 7.272, "beta": 91.26}, "sites": [["Hf", "1a", 0, 0, 0], ["Zr", "1a", 0.4913, 0, 0.8584], ["Zr", "1b", 0.5502, 0.5, 0.4772], ["Ni", "1a", 0.4063, 0, 0.2259], ["Ni", "1a", 0.8767, 0, 0.6175], ["Ni", "1b", 0.6604, 0.5, 0.1121], ["Pd", "1b", 0.1682, 0.5, 0.7287], ["As", "1a", 0.2543, 0, 0.5236], ["As", "1a", 0.7856, 0, 0.2973], ["As", "1b", 0.2807, 0.5, 0.0777], ["As", "1b", 0.7814, 0.5, 0.7986]], "relaxed_in": "r²SCAN", "starting_structure": "a calculated one from the Open Quantum Materials Database"}, "values": {"band_gap_eV": 0.0, "band_gap_with_spin_orbit_eV": 0.0}, "ground_state": {"method": "r²SCAN", "program": "dft", "energy_above_hull_meV_per_atom": 42, "band_gap_eV": 0.0, "band_gap_with_spin_orbit_eV": 0.0, "magnetic_order": "none"}, "notes_on_the_results": {"notes": ["The valence and conduction bands overlap, by at least 0.39 eV.", "When HSE06 is made self-consistent with spin–orbit coupling, any gap is still under 0.05 eV."]}, "run_times": {"this_property": ["HSE06 single point with band energies (11 atoms, 105 k-points, bands at 15 k-points): 1.8 min on 16 vCPUs (Intel Xeon).", "HSE06+SOC single point with band energies (11 atoms, 105 k-points, bands at 4 k-points): 4.7 min on 32 vCPUs (AMD EPYC).", "Together these used 3.0 vCPU-hours."]}}